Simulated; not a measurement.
{"formula": "MnRu5Al6", "space_group": "Cmmm", "property": "magnetic ground state among collinear orders", "method": {"name": "r²SCAN", "program": "dft", "known_error": "On metals of V to Ni other than oxides and halides in our tests, it told rightly whether a magnet has a net moment or is an antiferromagnet in 82 of 96, made strong magnets' net moments 14% too large on average, and gave moments to 13 of 22 that have no magnetic order. Its competing phases and elements may have used one too. Put on one zero, their energies agreed within 0.13 meV per atom in nine of ten, but about one magnetic run in fifty ended in another state."}, "notes": ["The moments are spins alone, and a site's is that within a sphere whose radius is about 0.4 of its atom's shortest bond.", "A label such as Ru2 counts that element's sites, in the structure's order.", "Plain r²SCAN's moments in the antiferromagnetic metals that we tested were about right where the measured ones are large, but 1 to 2 μB too high where those are about 2 μB or less. Plain r²SCAN also gives moments, small or large, to many metals that have no magnetic order."], "caution": "Some of these results are doubtful; see the notes after them.", "structure": {"cell": {"a": 4.204, "b": 12.682, "c": 6.03}, "sites": [["Mn", "2a", 0, 0, 0], ["Ru", "2d", 0, 0, 0.5], ["Ru", "4i", 0, 0.3418, 0], ["Ru", "4j", 0, 0.3353, 0.5], ["Al", "4l", 0, 0.5, 0.2652], ["Al", "8n", 0, 0.1726, 0.2564]], "relaxed_in": "r²SCAN", "starting_structure": "a calculated one from the Alexandria database"}, "values": {"magnetic_order": "antiferromagnetic", "kind_of_order_is_decided_in_this_method": true, "net_moment_μB_per_formula_unit": 0.0, "site_moments_μB": {"Mn": [3.53, -3.53], "Ru2": [0.04, -0.04]}, "list_of_orders": [{"order": "the ground state's order (spins opposed in none of the Mn–Mn pairs at 4.20 Å, all at 6.03 Å and none at 6.68 Å)", "energy_meV_per_magnetic_atom": -109}, {"order": "spins opposed in all of the Mn–Mn pairs at 4.20 Å, all at 6.03 Å and half at 6.68 Å", "energy_meV_per_magnetic_atom": -102}, {"order": "spins opposed in none of the Mn–Mn pairs at 4.20 Å, all at 6.03 Å and all at 6.68 Å", "energy_meV_per_magnetic_atom": -98}, {"order": "parallel spins", "energy_meV_per_magnetic_atom": 0}]}, "ground_state": {"method": "r²SCAN", "program": "dft", "energy_above_hull_meV_per_atom": 14}, "notes_on_the_results": {"notes": ["By their coarse meshes of k-points, the list's energies can be several meV off.", "The crystal lies 14 meV per atom above another structure of this formula, one built by analogy with a form of FeRu₅Al₆, in space group Immm.", "Spins are parallel out to 4.20 Å, and opposed in all of the Mn–Mn pairs at 6.03 Å and in none at 6.68 Å. The spins form alternating (001) layers, 6.0 Å apart.", "This is the lowest state found from six collinear starts. The list's distances and energies, per Mn, are from rougher runs with fewer k-points, on the structure relaxed from parallel spins. With the two compared states relaxed and with the full k-points, this state lies 109 meV per Mn below parallel spins. The list leaves out further states, from +19.1 up."]}}